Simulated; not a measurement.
{"formula": "W2SeS3", "space_group": "Pm", "property": "point defect", "of": {"defect": "S on Se's site"}, "method": {"name": "r²SCAN+rVV10 supercell at one k-point, searched from several starting structures in PBEsol, corrected for its size, and set against HSE06's band edges", "program": "VASP 6.6.1, with our DFT code for the band edges and the permittivity, and pydefect 0.10.1 for the correction", "known_error": "This sort of defect wasn't checked systematically, but donors' levels deeper than 0.1 eV were 0.4 eV from measured ones on average, and anion vacancies' 0.6 eV; formation energies were 0.5 eV off for Schottky and Frenkel pairs, nearly all in halides, and a like calculation of neutral oxygen vacancies was 0.8 eV off."}, "notes": ["Charges from +2 to −2 were calculated, in a supercell of 48 atoms whose images lie 9.7 Å apart. There, at one mean-value k-point, away from Γ, VASP relaxed 13 defect structures with PBEsol, and then, with r²SCAN+rVV10, the best at each charge that the defect held. A relaxation stops, often at its first step in the second functional, once it is predicted to gain under 4 meV more in the first or 8 meV in the second, and that gain is counted. One that runs out of steps may have up to 50 meV left. The size correction (after Kumagai and Oba) uses a static permittivity of 5.7 to 13.7 by axis.", "An electron that might trap itself beside it wasn't sought. Only the nearest neighbours are listed, so longer bonds may be left out.", "The remaining notes are on the crystal's structure and ground state.", "The gap in r²SCAN+rVV10 is typically 20 to 30% too narrow, by our tests.", "With spin–orbit coupling a gap in r²SCAN+rVV10 is usually too narrow, so it needn't be nearer the real one than the gap without."], "caution": "The crystal's structure or ground state is in some doubt; see the notes after the results.", "values": {"host_band_gap_eV": 1.54, "stable_charges": [0], "transition_levels": [], "formation_energy_with_fermi_level_at_valence_band_top_eV": {"0": -0.04}, "formation_energy_with_fermi_level_in_mid_gap_eV": -0.04, "growth_for_these_energies": {"favours_the_defect": "most", "chemical_potentials_from_elements_at_0_K_eV": {"S": -1.38, "Se": -0.92}, "in_equilibrium_with": ["solid WS₂ from the Materials Project"]}}, "structure": {"cell": {"a": 5.544, "b": 3.204, "c": 7.343, "beta": 120.31}, "sites": [["W", "1a", 0, 0, 0], ["W", "1b", 0.4943, 0.5, 0.9994], ["Se", "1a", 0.8442, 0, 0.2696], ["S", "1a", 0.5032, 0, 0.758], ["S", "1b", -0.0016, 0.5, 0.7539], ["S", "1b", 0.3274, 0.5, 0.2443]], "relaxed_in": "r²SCAN+rVV10", "starting_structure": "a calculated one from the Open Quantum Materials Database"}, "ground_state": {"method": "r²SCAN+rVV10", "program": "our DFT code", "energy_above_hull_meV_per_atom": 3, "magnetic_order": "none"}, "notes_on_the_results": {"notes": ["Aligned by the mean electrostatic potential, HSE06's valence-band top lies 0.22 eV below r²SCAN+rVV10's, and its conduction-band bottom 0.18 eV above r²SCAN+rVV10's, whose gap is 1.13 eV with the supercell's settings. These values leave out spin–orbit coupling, which narrows the ground state's gap by 0.13 eV. Unless it is said below, a deep level stays put while those edges move, so its depth changes by that edge's shift.", "The defect is neutral at every Fermi level, with no level in the gap.", "At a charge of 0, it has 3 W at 2.40 Å, where Se had 3 W at 2.53 Å.", "These energies put the crystal 3 meV per atom above its competing phases of other formulas, which is within the functional's error, so it is taken as level with them, which narrows the chemical potentials' range or fixes them.", "When neutral it costs about nothing, so it mixes freely with the host.", "The remaining notes are on the crystal's structure and ground state.", "The crystal's relaxation moved far from the starting structure."]}, "run_times": {"this_property": ["Our DFT code, r²SCAN single point, 2 runs (6 atoms): 7 s (72 k-points) and 13 s (320 k-points) on 4 vCPUs (AMD EPYC).", "Our DFT code, r²SCAN single point with band energies, 3 runs (6 atoms): from 6 s (180 k-points, bands at 4 k-points) to 18 s (72 k-points, bands at 165 k-points) on 4 vCPUs (AMD EPYC), summing to 33 s.", "Our DFT code, HSE06 single point with band energies (6 atoms, 144 k-points, bands at 3 k-points): 67 s on 16 vCPUs (AMD EPYC).", "Our DFT code, r²SCAN DFPT Γ-point phonons, permittivity and Born charges with their ground state (6 atoms, 140 k-points, further k-points of its own for the field's response): 30 s on 16 vCPUs (AMD EPYC).", "pydefect, finite-size charge corrections, 12 runs: 2 to 3 s each on 4 vCPUs (AMD EPYC), summing to 31 s.", "Its runs, timed or not, include those on the perfect crystal, and any on an element, but not those behind its hull of competing phases."]}}